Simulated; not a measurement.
{"formula": "NaH2I3", "space_group": "Cmc2_1", "property": "Bader charges", "method": {"name": "r²SCAN+rVV10, with Bader's analysis of the density", "program": "our DFT code", "known_error": "In our tests on over 100 crystals, our DFT code's and VASP's mean charges of an element differed by 0.01 e in the median, and by about 0.3 e at most, in perchlorates, where our DFT code's match a calculation with all the electrons."}, "notes": ["Sites are numbered by element in the order of the structure's list, and are given only where an element's atoms differ by 0.05 e or more.", "A Bader charge is not an oxidation state: in a salt it's usually smaller, and in an alloy it also counts how the atoms share the space.", "Our own script averages the atoms' charges, and gives any maximum of the density on a bond between two like atoms of a non-metal or metalloid to those atoms.", "The values leave out spin–orbit coupling.", "The remaining notes are on the crystal's structure and ground state.", "The gap of a halide in r²SCAN+rVV10 is typically 25 to 35% too narrow, by our tests.", "With spin–orbit coupling a gap in r²SCAN+rVV10 is usually too narrow, so it needn't be nearer the real one than the gap without."], "values": {"mean_charges_e": {"Na": 0.86, "H": -0.02, "I": -0.27}, "charges_of_unlike_sites_e": {"I1": -0.85, "I2": 0.01}, "mean_basin_volumes_Å3": {"Na": 9.9, "H": 8.0, "I": 52.5}}, "structure": {"cell": {"a": 19.61, "b": 6.146, "c": 6.157}, "sites": [["Na", "4a", 0, 0.2549, 0], ["H", "8b", 0.1698, 0.0657, 0.1967], ["I", "4a", 0, 0.2458, 0.5007], ["I", "8b", 0.17, 0.2586, 0.0136]], "relaxed_in": "r²SCAN+rVV10", "starting_structure": "a calculated one from the Alexandria database"}, "ground_state": {"method": "r²SCAN+rVV10", "program": "our DFT code", "energy_above_hull_meV_per_atom": 43, "magnetic_order": "none"}, "run_times": {"this_property": ["Our DFT code, r²SCAN+rVV10 single point with Bader charges (12 atoms, 100 k-points): 56 s on 4 vCPUs (Intel Xeon)."]}}